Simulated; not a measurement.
{"formula": "CsEu(SO4)2", "space_group": "P-3", "property": "Mössbauer parameters", "of": {"nucleus": "151Eu"}, "method": {"name": "r²SCAN", "program": "dft", "known_error": "In our tests its isomer shifts missed 26 measured ones by 1.3 mm/s on average, of a range of 14."}, "notes": ["The parameters are for atoms at rest. Velocities are for the γ ray of 21.54 keV. The coupling is eQVzz, for the ground level's tabulated quadrupole moment Q of +903 mb (Stone, IAEA, INDC(NDS)-0833, 2021).", "The isomer shift is against EuF₃, from the density at the nucleus by a straight line that is fitted to the measured shifts of 26 sites. It spreads the shifts of Eu(II) about half as widely again as they are measured. For Eu(III) it has held only in oxides and a fluoride. Beside Cl and Br, r²SCAN left that ion partly divalent, and its shift 4 mm/s too low. We haven't compared this nucleus's calculated couplings with measured ones.", "Spin–orbit coupling is left out, which can move the gradients at and beside Eu. In our tests it moved some heavy elements' by next to nothing, and Bi's in Bi₂Se₃ by over half.", "The gradients are those of the magnetic state, whose order, uneven filling of the orbitals or slight distortion can give a site a gradient or an asymmetry that the structure's symmetry forbids.", "The remaining notes are on the crystal's structure and ground state.", "r²SCAN puts Eu's filled 4f levels too high, which narrows the gap of a compound of divalent Eu or closes it, and its volume can be 5% too small. It also binds trivalent Eu too weakly, by about 0.6 eV for each Eu atom beyond its usual error, in our test against measurement.", "Beside the open 4f shell of trivalent Ce, Eu or Yb, the gap in r²SCAN usually opens at the 4f levels, and was 4 to 8 times too narrow in our tests on five oxides.", "r²SCAN can choose the wrong magnetic order, or give one to a crystal that really has none."], "caution": "The crystal's structure or ground state is in some doubt; see the notes after the results.", "values": {"sites": {"Eu": {"isomer_shift_mm_per_s": 0.6, "quadrupole_coupling_mm_per_s": null}}}, "structure": {"cell": {"a": 5.382, "c": 8.744}, "sites": [["Cs", "1a", 0, 0, 0], ["Eu", "1b", 0, 0, 0.5], ["S", "2d", "1/3", "2/3", 0.2803], ["O", "2d", "1/3", "2/3", 0.1144], ["O", "6g", 0.1115, 0.3821, 0.3401]], "relaxed_in": "r²SCAN", "starting_structure": "a guess, made by putting other elements into another crystal's structure, and relaxing or resizing it with learned potentials"}, "ground_state": {"method": "r²SCAN", "program": "dft", "energy_above_hull_meV_per_atom": 0, "magnetic_order": "ferromagnetic", "kind_of_order_is_decided_in_this_method": false}, "notes_on_the_results": {"notes": ["At Eu the calculation gives a quadrupole coupling eQVzz of −6.55 mm/s, from Vzz = −5.21 along c and η = 0, with Vzz in 10²¹ V/m².", "No quadrupole coupling is given as a value, since the f shell isn't half full, and this calculation can't be relied on for which of its orbitals are filled.", "No hyperfine field is given, since in our tests at Eu and Gd its contact part was 3 to 8 times the whole measured field.", "The remaining notes are on the crystal's structure and ground state.", "Its Eu has a moment of about 6 μB, which marks it as trivalent, or nearly so. The real trivalent ion has no moment in its ground state, since its orbital moment, which is left out here, cancels its spin. r²SCAN also puts its one empty majority-spin 4f level at or just above the Fermi level, which closes any real gap or makes it far too narrow.", "The magnetic order is undecided, since the lowest states are too close to rank with confidence."]}, "run_times": {"this_property": ["r²SCAN single point with electric field gradients (12 atoms, 192 k-points, spin-polarised): 23 s on 16 vCPUs (Intel Xeon)."]}}